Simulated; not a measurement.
{"material": "Fm-3m HfO₂(111) on monolayer HfS₂", "what": "A dielectric film's permittivity, and the inverse capacitance of its ideal interface, calculated in r²SCAN+rVV10", "check_against_measurements": "The interface capacitance from this method failed its check against measurements, so it is only an ideal, abrupt interface's and shouldn't be taken for a real device's. On six measured capacitors it did worse than guessing, being about 60 m²/F too low for two of amorphous Al₂O₃, for which sapphire stood in, and from 7 too low to 9 too high for the others. The permittivities were far better than guessing, but also missed the bars that were set beforehand: the static one through a few crystals with soft modes, and the electronic one narrowly.", "cell": {"method": "Both lattices are from r²SCAN+rVV10 in VASP, and the channel is strained to fit the film. This is the pair's smallest fit, whose faces needn't be those that would grow. The learned potential PET-MAD, with D3's dispersion, relaxed 32 placings and chose the endings and how the two lie, on a thicker channel that was then cut to one layer. r²SCAN+rVV10 in our DFT code then relaxed the stack to 0.01 eV/Å, within any symmetry that it nearly had, and with the channel's furthest plane of atoms held where that potential left it. The DFT runs have no spin. It wasn't searched for unstable modes, and nothing tests whether the two would react.", "film": {"bulk_lattice_lengths_A": [5.038, 5.038, 5.038], "atoms": 24, "thickness_between_outer_atoms_A": 21.9, "plane_at_the_interface_before_relaxing": "1 O"}, "channel": {"bulk_lattice_lengths_A": [3.63, 3.63, 5.885], "atoms": 3, "thickness_between_outer_atoms_A": 2.9, "plane_at_the_interface_before_relaxing": "1 S", "strain_in_the_plane": "−1.9% and −1.9%"}, "shortest_distance_across": "3.29 Å, from the channel's S to the film's O"}, "warnings": ["The film meets the channel with a bare cut of its crystal, whose atoms lack neighbours. A real, passivated face may lie further off, and each Å of vacuum adds 11.3 m²/F."], "definitions": "The permittivity is along the film's normal. For a film of thickness t, 1/C per area is t/(ε ε₀) plus this one interface's inverse capacitance, and a capacitor's other interface adds its own. t counts from where the film would begin if all its atoms had the density of its middle, and each Å by which that plane is moved into the film adds 11.29/ε m²/F. A negative value only means that the film acts thinner than t. The added oxide thickness is the same quantity in Å of SiO₂. The channel's quantum capacitance is left out, and is a further term in series, which can be far larger. Here t counts from 1.84 Å above the channel's highest atom. Our DFT code's own output counts t from the input's dielectric_boundary, midway between the two sides, so it prints another value.", "with_relaxed_ions": {"method": "r²SCAN+rVV10, on 8×8 k-points with 0.026 eV of Fermi–Dirac smearing. A charged sheet over the film draws in 3×10¹² electrons per cm², and the values come from a straight line through the potential's change in the film. The ions relax in its field, at 0 K, with the film free along its normal and in shear but clamped in its plane. Constant forces cancel those that the first relaxation left.", "program": "Our DFT code (PAW, 500 eV)", "known_error": "The permittivity was a median of 4% from measurements at room temperature, on 39 crystals, but four of the five measured above 30 came out 18 to 110% too high. The inverse capacitance failed its check, and in trials on about 40 stacks a thicker film, a tighter relaxation or an electrode's finer k-mesh moved it by up to 0.8 m²/F, but for one that then fell into another structure.", "warnings": ["Some of these results are doubtful; see the notes after them."], "errors_from_the_lines_bend_and_any_leak_alone": {"permittivity": 0.1, "inverse_capacitance_m2_per_F": 0.01}, "static_permittivity": 33.4, "inverse_interface_capacitance_m2_per_F": 5.1, "added_oxide_thickness_A": 1.8, "notes_on_the_results": {"warnings": ["So high a permittivity rests on a soft mode, and is very sensitive to the lattice and the temperature."]}}, "with_frozen_ions": {"method": "r²SCAN+rVV10, on 8×8 k-points with 0.026 eV of Fermi–Dirac smearing. A charged sheet over the film draws in 3×10¹² electrons per cm², and the values come from a straight line through the potential's change in the film. The ions are frozen.", "program": "Our DFT code (PAW, 500 eV)", "known_error": "The permittivity was 5% too high on average, against 36 measured crystals. This inverse capacitance wasn't compared with measurements. A k-mesh twice as fine moved it by up to 0.3 m²/F on ten electrodes. VASP repeated it within 0.5 on five of the six stacks that had a value in both codes.", "errors_from_the_lines_bend_and_any_leak_alone": {"permittivity": 0.01, "inverse_capacitance_m2_per_F": 0.07}, "electronic_permittivity": 4.93, "inverse_interface_capacitance_m2_per_F": 6.8, "added_oxide_thickness_A": 2.3}, "bulk_crystal": {"method": "The dielectric response of the film's bulk crystal in r²SCAN+rVV10, along the film's normal, at 0 K and in a fixed cell", "program": "our DFT code", "known_error": "Against measurements, the electronic value was 5% too high on average (41 crystals). The static one was a median of 5% off (43), but up to 60% too high where a mode is soft, and over three times too high in rutile.", "pressure_at_this_lattice_GPa": 1.4, "static_permittivity": 31.9, "electronic_permittivity": 4.93}, "structure": {"about": "As relaxed above. The first 24 atoms are the film's.", "cell_in_the_plane_A": [[3.562, 0.0], [-1.781, 3.085]], "symbols": "O Hf O O Hf O O Hf O O Hf O O Hf O O Hf O O Hf O O Hf O S Hf S", "positions_A": "1.78 1.03 33.43; 0.00 2.06 32.64; -1.78 3.08 31.91; 0.00 2.06 30.51; 1.78 3.08 29.77; 1.78 1.03 29.04; 0.00 0.00 27.57; 1.78 1.03 26.84; 0.00 2.06 26.10; 1.78 1.03 24.65; 0.00 2.06 23.92; 0.00 0.00 23.19; 0.00 2.06 21.73; 0.00 0.00 21.00; 1.78 1.03 20.26; 0.00 0.00 18.81; 1.78 1.03 18.08; 0.00 2.06 17.35; 1.78 1.03 15.88; 0.00 2.06 15.15; 0.00 0.00 14.41; 0.00 2.06 13.01; 3.56 0.00 12.27; 1.78 1.03 11.50; 1.78 1.03 6.00; 0.00 2.06 7.47; 1.78 3.08 8.94"}, "run_times": ["structure search with the learned potential PET-MAD and D3 (30 atoms): 101 s on 16 vCPUs (AMD EPYC).", "r²SCAN+rVV10 relaxation of the stack in our DFT code (27 atoms): 20 s on 16 vCPUs (AMD EPYC).", "r²SCAN+rVV10 gating of the stack with frozen ions in our DFT code (27 atoms): 40 s on 16 vCPUs (AMD EPYC).", "r²SCAN+rVV10 gating of the stack with relaxed ions in our DFT code (27 atoms): 128 s on 16 vCPUs (AMD EPYC).", "r²SCAN+rVV10 dielectric response of the bulk crystal in our DFT code (3 atoms): 16 s on 16 vCPUs (AMD EPYC)."]}